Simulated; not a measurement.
{"formula": "ScIr4ZnGa2", "space_group": "P4/mmm", "property": "electric field gradients and quadrupole couplings", "method": {"name": "r²SCAN", "program": "dft", "known_error": "These runs use's own PAW data, which differ from the ground state's."}, "notes": ["The gradients are for atoms at rest. Vzz is the tensor's principal value of largest size. A coupling is the size of eQVzz/h, for the isotope's tabulated quadrupole moment Q (Stone, IAEA, INDC(NDS)-0833, 2021). A site's number counts its element's sites in the structure's order.", "Spin–orbit coupling is left out, which can move the gradients at and beside Ir. In our tests it moved some heavy elements' by next to nothing, and Bi's in Bi₂Se₃ by over half."], "caution": "Some of these results are doubtful; see the notes after them.", "values": {"sites": {"Sc": {"Vzz_1e21_V_per_m2": -0.24, "asymmetry": 0.0, "isotope": "45Sc", "quadrupole_coupling_size_MHz": 1.25, "highest_NQR_line_MHz": 0.268}, "Ir": {"Vzz_1e21_V_per_m2": -3.33, "asymmetry": 0.24, "Vzz_axis": "at right angles to c", "isotope": "191Ir", "quadrupole_coupling_size_MHz": 65.7, "highest_NQR_line_MHz": 33.1}, "Zn": {"Vzz_1e21_V_per_m2": 0.08, "asymmetry": 0.0, "isotope": "67Zn", "quadrupole_coupling_size_MHz": 0.222, "highest_NQR_line_MHz": 0.067}, "Ga1": {"Vzz_1e21_V_per_m2": -2.36, "asymmetry": 0.0, "isotope": "69Ga", "quadrupole_coupling_size_MHz": 9.77, "highest_NQR_line_MHz": 4.88}, "Ga2": {"Vzz_1e21_V_per_m2": 2.43, "asymmetry": 0.0, "isotope": "69Ga", "quadrupole_coupling_size_MHz": 10.0, "highest_NQR_line_MHz": 5.01}}}, "structure": {"cell": {"a": 4.313, "c": 6.144}, "sites": [["Sc", "1a", 0, 0, 0], ["Ir", "4i", 0, 0.5, 0.26], ["Zn", "1d", 0.5, 0.5, 0.5], ["Ga", "1b", 0, 0, 0.5], ["Ga", "1c", 0.5, 0.5, 0]], "relaxed_in": "r²SCAN", "starting_structure": "a calculated one from the Open Quantum Materials Database"}, "ground_state": {"method": "r²SCAN", "program": "dft", "energy_above_hull_meV_per_atom": 0, "magnetic_order": "none"}, "notes_on_the_results": {"notes": ["At Ir, a coarser mesh of k-points changes the gradient by 14%.", "By Löwdin's projections in the DFT code, Ir's d orbitals hold 8.19 electrons, and dxy + dx²−y² − (dxz + dyz)/2 − dz² is −0.04, with z along the axis of Vzz. These counts move charge from anions to cations, so they compare only between sites with like neighbours, and to about 0.03 electron. A positive imbalance makes Vzz more positive, but uneven p orbitals, which aren't counted, often outweigh it.", "The gradient at Ir is less sure than the known error says.", "At Sc, Zn, Ga1 and Ga2, a coarser mesh of k-points may change the gradient by up to a quarter, or by 0.04 × 10²¹ V/m² where it is small."]}, "run_times": {"this_property": ["r²SCAN single point with electric field gradients (8 atoms, 3,528 k-points): 3.1 min on 4 vCPUs (Intel Xeon).", "r²SCAN single point with electric field gradients on a coarser k-mesh as a check (8 atoms, 1,694 k-points): 1.8 min on 4 vCPUs (Intel Xeon).", "r²SCAN single point (8 atoms, 768 k-points): 19 s on 4 vCPUs (AMD EPYC).", "Together these used 21 vCPU-minutes."]}}